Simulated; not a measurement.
{"formula": "Tl2PbPu3O12", "space_group": "C2", "property": "refractive index and optical absorption", "method": {"name": "r²SCAN by independent particles, moved to HSE06's gap, without excitons, local fields, phonons or spin–orbit coupling", "program": "dft", "known_error": "We have no test on magnets, and in our tests on 54 other crystals with direct gaps over 1.2 eV, it missed the refractive index measured below the gap by 3% on average."}, "notes": ["Spin–orbit coupling, which is left out, splits a partly filled f shell, and may change the gap and this spectrum markedly.", "The onsets share the error of HSE06's gap. We have no test on such magnets, and in our tests on four magnetic dioxides of actinides HSE06 missed the measured gap by 0.3 eV on average.", "The remaining notes are on the crystal's structure and ground state.", "A partly filled 5f shell has several states in r²SCAN, and a calculation can end in one that is up to 0.1 eV per atom above the lowest, with another gap and another ranking of the magnetic orders. An order of the 5f electrons can distort a crystal far more here than it really does: in our tests it strained a cubic one by 3.5%.", "r²SCAN puts the filled 5f levels of plutonium too high and the empty ones too low, so the real gap may be much wider than r²SCAN's, as it was by 1.5 to 2 eV in our tests of three dioxides.", "The ground state's band edges weren't searched for again with spin–orbit coupling, so its gap with that may be too wide. The ground state's two gaps alone don't show whether spin–orbit coupling has inverted the bands.", "With spin–orbit coupling a gap in r²SCAN is usually too narrow, unless the bands are inverted, so it needn't be nearer the real one than the gap without.", "r²SCAN can choose the wrong magnetic order, or give one to a crystal that really has none."], "caution": "The crystal's structure or ground state is in some doubt; see the notes after the results.", "values": {"refractive_index_at_long_wavelengths": 2.32, "electronic_permittivity": 5.39, "refractive_index_at_589_nm": 2.51, "refractive_index_at_589_nm_by_polarisation": {"at 24° from c": 2.44, "along b": 2.5, "at 51° from a": 2.6}, "birefringence_at_long_wavelengths": 0.075, "birefringence_at_589_nm": 0.158, "abbe_number": null, "onset_of_direct_absorption_at_1_per_μm_eV": 2.49, "onset_above_band_gap_eV": 0.01, "onset_of_direct_absorption_at_10_per_μm_eV": 2.51, "direct_absorption_at_589_nm_per_μm": 0, "efficiency_of_an_ideal_solar_cell_0.5_μm_thick_by_direct_absorption_percent": 12.4}, "structure": {"cell": {"a": 11.775, "b": 8.044, "c": 7.236, "beta": 117.42}, "sites": [["Tl", "4c", 0.1, 0, 0.3788], ["Pb", "2a", 0, 0.4727, 0], ["Pu", "2b", 0, 0.507, 0.5], ["Pu", "4c", 0.2483, 0.7559, 0.9978], ["O", "4c", 0.0771, 0.3189, 0.7545], ["O", "4c", 0.0784, 0.6994, 0.7458], ["O", "4c", 0.1368, 0.5062, 0.4518], ["O", "4c", 0.1602, 0.2128, 0.1462], ["O", "4c", 0.1615, 0.8023, 0.1437], ["O", "4c", 0.2365, 0.0062, 0.8957]], "relaxed_in": "r²SCAN", "starting_structure": "a calculated one from the Alexandria database"}, "ground_state": {"method": "r²SCAN", "program": "dft", "energy_above_hull_meV_per_atom": 109, "magnetic_order": "antiferromagnetic", "kind_of_order_is_decided_in_this_method": false}, "notes_on_the_results": {"notes": ["Every transition is moved up by 1.33 eV, which makes the least direct gap 2.49 eV, as in HSE06. That is also its band gap, to within 0.02 eV.", "The transition across r²SCAN's least direct gap is forbidden or nearly so: its Kane energy 2|p|²/m is under 0.01 eV. No transition at that point up to 3.0 eV higher has a mean Kane energy of 1 eV. But absorption is strong just above that gap, so the transition across the least direct gap doesn't describe the edge.", "Some polarisation reaches 1 per μm at 2.49 eV, and at 2.97 eV all of them do, a spread of 0.48 eV. The first polarisation lies at 56° from c and the last at 29° from a, 89° apart.", "Up to 9 eV, the mean ε₂, smoothed by 0.1 eV, has peaks of 1.4 at 2.6 eV, 4.4 at 3.9 eV and 6.9 at 7.4 eV.", "The mean index rises by 0.0631 from 656 to 486 nm, for an Abbe number of 24.0, which doesn't count, since the crystal absorbs at or near those wavelengths.", "Sunlight (AM1.5G) offers 6.4 mA/cm² above the band gap of 2.48 eV, of which a film 500 nm thick on a mirror, with no reflection at its front, absorbs 6.2. With only the radiative loss of a perfect absorber with that gap, a film's efficiency would be 12.4%. That is as uncertain as the absorption near the edge.", "The shift exceeds the gap that it corrects, so the strength of the absorption near the edge is uncertain. Where that absorption is strong, the index is uncertain too, even at long wavelengths. In a magnet one shift for all transitions is crude, and those within an ion's own shell, which colour many such crystals, are missing. With Tl, Pb and Pu, spin–orbit coupling could lower the edge by anything from almost nothing to about 1.2 eV, and no value from this spectrum is corrected for that. If p, d or f levels of Tl, Pb and Pu form a band edge, spin–orbit coupling mixes them, which can brighten a weak or forbidden transition, though not one that parity forbids, and can shrink the spread between polarisations. r²SCAN misplaces the f levels of Pu, so the transitions from or to them are unreliable.", "The remaining notes are on the crystal's structure and ground state.", "The crystal's relaxation began in space group R-3m with 18 atoms in the primitive cell, and didn't keep that symmetry.", "The ground state's moments on plutonium are the spins alone, without the orbital moments that spin–orbit coupling brings. The real moments on plutonium, and their order, may be quite different, or they may vanish.", "Against the structure on which the magnetic orders were first compared, the lowest one's relaxation strains the crystal by up to 1.4% and shifts atoms by up to 0.26 Å."]}, "run_times": {"this_property": ["HSE06 single point with band energies, 2 runs (36 atoms, 12 k-points, bands at 6 k-points, spin-polarised): 15 to 33 min each on 32 vCPUs (Intel Xeon).", "PBEsol+U single point, 2 runs (36 atoms, 4 k-points, spin-polarised): 42 s to 3.7 min each on 4 vCPUs (Intel Xeon).", "PBEsol+U single point (36 atoms, 4 k-points, spin-polarised): 49 s on 16 vCPUs (AMD EPYC).", "PBEsol+U search for the lowest filling of the orbitals (36 atoms, 4 k-points, spin-polarised, light settings): 10 min on 4 vCPUs (Intel Xeon).", "r²SCAN single point with independent-particle optics, 2 runs (36 atoms, 60 k-points, spin-polarised): 2.0 min (1 k-point for the optics, 120 empty bands) and 84 min (194 empty bands, k·p interpolation between the k-points) on 16 vCPUs.", "Together these used 49 vCPU-hours."]}}